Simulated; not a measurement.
{"formula": "C6H14CuO8", "space_group": "P2_1/c", "property": "magnetic ground state among collinear orders", "method": {"name": "r²SCAN+rVV10", "program": "dft", "known_error": "On insulators without a U in our tests, it told rightly whether a magnet has a net moment or is an antiferromagnet in 124 of 135, missed measured ordered moments by 0.4 μB on average, and gave an order to 9 of 22 that really have none. Its competing phases and elements may have used any of our builds. Put on one zero, their energies agreed within 0.13 meV per atom in nine of ten, but about one magnetic run in fifty ended in another state."}, "notes": ["The moments are spins alone, and a site's is that within a sphere whose radius is about 0.4 of its atom's shortest bond.", "A label such as O3 counts that element's sites, in the structure's order.", "r²SCAN binds monovalent Cu in oxides too weakly against divalent Cu and the metal, by about 0.1 eV for each Cu atom in our test against measurement. So it makes Cu₂O unstable against CuO and Cu, though the real one is stable.", "Without a U, the gap in r²SCAN+rVV10 of a compound with moments on an open d shell can be several times too narrow."], "caution": "Some of these results are doubtful; see the notes after them.", "structure": {"cell": {"a": 6.817, "b": 9.534, "c": 9.388, "beta": 130.49}, "sites": [["Cu", "2a", 0, 0, 0], ["H", "4e", 0.0642, 0.1019, 0.4329], ["H", "4e", 0.1357, 0.2103, 0.728], ["H", "4e", 0.2549, 0.5549, 0.0331], ["H", "4e", 0.301, 0.0505, 0.7777], ["H", "4e", 0.2861, 0.7176, 0.699], ["H", "4e", 0.3006, 0.6945, 0.5351], ["H", "4e", 0.3342, 0.0779, 0.4449], ["C", "4e", 0.1764, 0.0252, 0.4249], ["C", "4e", 0.1943, 0.1118, 0.8066], ["C", "4e", 0.3743, 0.1446, 0.0141], ["O", "4e", 0.0211, 0.5366, 0.7439], ["O", "4e", 0.1943, 0.6814, 0.5712], ["O", "4e", 0.314, 0.1084, 0.111], ["O", "4e", 0.4198, 0.7078, 0.4182]], "relaxed_in": "r²SCAN+rVV10", "starting_structure": "a measured one from the Crystallography Open Database"}, "values": {"magnetic_order": "ferromagnetic", "kind_of_order_is_decided_in_this_method": false, "net_moment_μB_per_formula_unit": 1.0, "magnetisation_T": 0.05, "site_moments_μB": {"Cu": 0.73, "O3": 0.05}, "list_of_orders": [{"order": "spins opposed in half of the Cu–Cu pairs at 6.69 Å, all at 6.82 Å and none at 7.18 Å", "energy_meV_per_magnetic_atom": -0.9}, {"order": "spins opposed in all of the Cu–Cu pairs at 6.69 Å, all at 6.82 Å and all at 7.18 Å", "energy_meV_per_magnetic_atom": -0.9}, {"order": "spins opposed in half of the Cu–Cu pairs at 6.69 Å, all at 6.82 Å and all at 7.18 Å", "energy_meV_per_magnetic_atom": -0.9}, {"order": "spins opposed in none of the Cu–Cu pairs at 6.69 Å, all at 6.82 Å and all at 7.18 Å", "energy_meV_per_magnetic_atom": -0.9}, {"order": "parallel spins", "energy_meV_per_magnetic_atom": 0}]}, "ground_state": {"method": "r²SCAN+rVV10", "program": "dft", "energy_above_hull_meV_per_atom": 179}, "notes_on_the_results": {"notes": ["By their coarse meshes of k-points, the list's energies can be several meV off.", "The lowest orders that were compared lie within 1 meV per magnetic atom of each other, so in this method the crystal would order only below about 10 K, if at all, unless other pairs of spins couple more strongly.", "Its volume ends 8% smaller than in the measured structure from which it began. The calculation leaves out thermal and zero-point expansion.", "The magnetic order is undecided, since the lowest states are too close to rank with confidence. One of them has opposed spins and no net moment, and the values are for another.", "No state is clearly lower than this one, of those found from nine collinear starts. The list's distances and energies, per Cu, are from rougher runs with fewer k-points, on the structure relaxed from parallel spins. With the full k-points, and relaxed only where that promised a gain, the best other state lies 0.9 meV per Cu lower. That is so slight that parallel spins are shown by convention. The gap depends on the order: in r²SCAN+rVV10 and on the same k-points, another state, with opposed spins and no net moment, has a gap that is 0.12 eV wider. The list leaves out further states, from −0.1 up."]}}